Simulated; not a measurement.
{"material": "amorphous Sr₀.₇Al₀.₃O₁.₁₅ on GaN", "family": "amorphous insulators on GaN and silicon carbide", "design": {"channel": "GaN", "host": "Sr", "guest": "Al", "share": 0.3, "nitrogen": 0}, "what": "one periodic stack of amorphous Sr₀.₇Al₀.₃O₁.₁₅ and GaN(0001), with two interfaces", "formula": "Al16Ga120Sr37H18N120O70", "method": "Quenched from the melt with the learned potential PET-MAD, and partly relaxed in r²SCAN with the channel's inner planes held. The barriers use this stack's line-up, HSE06 edges for the channel, and dielectric-dependent PBE0 edges for the vibrating glass. The channel is two mirrored halves, whose backs are capped with hydrogen and face each other across a gap.", "check_against_measurements": {"summary": "Barriers for holes were compared with 18 photoemission values from three groups, mostly of simple oxides on GaN. A change of insulator within one group's values was 0.63 eV off, against 1.03 eV for predicting no change, but among the metal oxides alone it was hardly better than predicting no change. Barriers for electrons failed the same check (1.6 eV off, no better than no change), and oxynitrides, the interface's own dipole and the other properties are unchecked.", "properties": {"barrier for holes": {"bar": "missed, with an error in a change of 0.63 eV, where 0.5 was allowed and predicting no change gives 1.03", "least_change_taken_as_resolved": "0.65 eV"}}, "failed": {"barrier for electrons": "an error in a change of 1.63 eV, against a bar of 0.50 and 1.60 for predicting no change"}}, "known_limit": "Against 12 measured cases on GaN and SiC, ten of this method's conduction edges were within about 0.8 eV, as often high as low. MgO's was about 3 eV too low, and that of an oxide of Al and Ti 1.5 eV too high. So a change in the barrier for electrons between insulators was no better than predicting none.", "caveats": ["By our own rule, a cell is partly crystallised if its cations' strongest Bragg peak is over half a perfect crystal's. Glassy ones have 0.15 to 0.4 of it, and some lie between.", "The hybrid's gaps of these glasses can miss those of real films by about 2 eV either way. Silica's is 9.9 eV against a measured 8.9 (Afanas'ev and Stesmans, 2000), and MgO's barriers on GaN are 2.3 eV for holes and 0.1 for electrons, against a measured 1.2 and 2.8 (Supardan and colleagues, 2019)."], "quench_ps": 13.8, "partly_crystallised": false, "strongest_bragg_peak_of_the_cations": 0.251, "barriers_ev": {"electrons": 2.297, "holes": -0.168}, "r2scan_gap_at_one_k_point_ev": 1.023, "largest_force_left_ev_angstrom": 0.122, "structure_from_learned_potential": {"lattice_angstrom": [[9.567, 5.524, 0.0], [-9.567, 5.524, 0.0], [0.0, 0.0, 50.538]], "sites_fractional": [["Ga", 0.9759, 0.4833, 0.5552], ["Ga", 0.1649, 0.8339, 0.5486], ["Ga", 0.0051, 0.0078, 0.5566], ["Ga", 0.1664, 0.3398, 0.5567], ["Ga", 0.3349, 0.6677, 0.5579], ["Ga", 0.3393, 0.1752, 0.5548], ["Ga", 0.5159, 0.5075, 0.5588], ["Ga", 0.6673, 0.8446, 0.555], ["Ga", 0.4961, 0.9994, 0.5536], ["Ga", 0.6779, 0.3321, 0.5521], ["Ga", 0.8452, 0.665, 0.554], ["Ga", 0.8333, 0.1857, 0.5526], ["N", 0.1577, 0.6591, 0.5456], ["N", 0.3312, 0.0018, 0.5419], ["N", 0.1705, 0.1731, 0.5433], ["N", 0.3422, 0.5045, 0.5449], ["N", 0.4958, 0.8329, 0.5419], ["N", 0.5103, 0.3395, 0.5428], ["N", 0.6786, 0.6785, 0.5442], ["N", 0.8383, 0.0135, 0.5441], ["N", 0.6587, 0.1595, 0.5401], ["N", 0.8305, 0.5005, 0.5388], ["N", 0.0022, 0.8409, 0.5416], ["N", 0.0055, 0.3391, 0.5405], ["Ga", 0.1658, 0.6632, 0.504], ["Ga", 0.3347, 0.0021, 0.5028], ["Ga", 0.1668, 0.1678, 0.5044], ["Ga", 0.3351, 0.5004, 0.5053], ["Ga", 0.4994, 0.8327, 0.5037], ["Ga", 0.5017, 0.3354, 0.504], ["Ga", 0.6674, 0.6674, 0.5048], ["Ga", 0.8342, 0.0016, 0.5043], ["Ga", 0.6657, 0.1657, 0.5021], ["Ga", 0.8333, 0.5003, 0.5017], ["Ga", 0.9984, 0.8344, 0.5028], ["Ga", 0.0016, 0.334, 0.5028], ["N", 0.0, 0.5, 0.4911], ["N", 0.1667, 0.8333, 0.4911], ["N", 0.0, 0.0, 0.4911], ["N", 0.1667, 0.3333, 0.4911], ["N", 0.3333, 0.6667, 0.4911], ["N", 0.3333, 0.1667, 0.4911], ["N", 0.5, 0.5, 0.4911], ["N", 0.6667, 0.8333, 0.4911], ["N", 0.5, 0.0, 0.4911], ["N", 0.6667, 0.3333, 0.4911], ["N", 0.8333, 0.6667, 0.4911], ["N", 0.8333, 0.1667, 0.4911], ["Ga", 0.0, 0.5, 0.4524], ["Ga", 0.1667, 0.8333, 0.4524], ["Ga", 0.0, 0.0, 0.4524], ["Ga", 0.1667, 0.3333, 0.4524], ["Ga", 0.3333, 0.6667, 0.4524], ["Ga", 0.3333, 0.1667, 0.4524], ["Ga", 0.5, 0.5, 0.4524], ["Ga", 0.6667, 0.8333, 0.4524], ["Ga", 0.5, 0.0, 0.4524], ["Ga", 0.6667, 0.3333, 0.4524], ["Ga", 0.8333, 0.6667, 0.4524], ["Ga", 0.8333, 0.1667, 0.4524], ["N", 0.1667, 0.6667, 0.4397], ["N", 0.3333, 1.0, 0.4397], ["N", 0.1667, 0.1667, 0.4397], ["N", 0.3333, 0.5, 0.4397], ["N", 0.5, 0.8333, 0.4397], ["N", 0.5, 0.3333, 0.4397], ["N", 0.6667, 0.6667, 0.4397], ["N", 0.8333, 1.0, 0.4397], ["N", 0.6667, 0.1667, 0.4397], ["N", 0.8333, 0.5, 0.4397], ["N", 0.0, 0.8333, 0.4397], ["N", 1.0, 0.3333, 0.4397], ["Ga", 0.1667, 0.6667, 0.401], ["Ga", 0.3333, 1.0, 0.401], ["Ga", 0.1667, 0.1667, 0.401], ["Ga", 0.3333, 0.5, 0.401], ["Ga", 0.5, 0.8333, 0.401], ["Ga", 0.5, 0.3333, 0.401], ["Ga", 0.6667, 0.6667, 0.401], ["Ga", 0.8333, 1.0, 0.401], ["Ga", 0.6667, 0.1667, 0.401], ["Ga", 0.8333, 0.5, 0.401], ["Ga", 0.0, 0.8333, 0.401], ["Ga", 1.0, 0.3333, 0.401], ["N", 0.0, 0.5, 0.3883], ["N", 0.1667, 0.8333, 0.3883], ["N", 0.0, 0.0, 0.3883], ["N", 0.1667, 0.3333, 0.3883], ["N", 0.3333, 0.6667, 0.3883], ["N", 0.3333, 0.1667, 0.3883], ["N", 0.5, 0.5, 0.3883], ["N", 0.6667, 0.8333, 0.3883], ["N", 0.5, 0.0, 0.3883], ["N", 0.6667, 0.3333, 0.3883], ["N", 0.8333, 0.6667, 0.3883], ["N", 0.8333, 0.1667, 0.3883], ["Ga", 0.0, 0.5, 0.3496], ["Ga", 0.1667, 0.8333, 0.3496], ["Ga", 0.0, 0.0, 0.3496], ["Ga", 0.1667, 0.3333, 0.3496], ["Ga", 0.3333, 0.6667, 0.3496], ["Ga", 0.3333, 0.1667, 0.3496], ["Ga", 0.5, 0.5, 0.3496], ["Ga", 0.6667, 0.8333, 0.3496], ["Ga", 0.5, 0.0, 0.3496], ["Ga", 0.6667, 0.3333, 0.3496], ["Ga", 0.8333, 0.6667, 0.3496], ["Ga", 0.8333, 0.1667, 0.3496], ["N", 0.1667, 0.6667, 0.3369], ["N", 0.3333, 1.0, 0.3369], ["N", 0.1667, 0.1667, 0.3369], ["N", 0.3333, 0.5, 0.3369], ["N", 0.5, 0.8333, 0.3369], ["N", 0.5, 0.3333, 0.3369], ["N", 0.6667, 0.6667, 0.3369], ["N", 0.8333, 1.0, 0.3369], ["N", 0.6667, 0.1667, 0.3369], ["N", 0.8333, 0.5, 0.3369], ["N", 0.0, 0.8333, 0.3369], ["N", 1.0, 0.3333, 0.3369], ["H", 0.3333, 1.0, 0.3168], ["H", 0.1667, 0.1667, 0.3168], ["H", 0.3333, 0.5, 0.3168], ["H", 0.5, 0.8333, 0.3168], ["H", 0.6667, 0.6667, 0.3168], ["H", 0.6667, 0.1667, 0.3168], ["H", 0.8333, 0.5, 0.3168], ["H", 0.0, 0.8333, 0.3168], ["H", 1.0, 0.3333, 0.3168], ["Ga", 0.9965, 0.4944, 0.0088], ["Ga", 0.1648, 0.8325, 0.0025], ["Ga", 0.006, 0.9958, 0.999], ["Ga", 0.1552, 0.3223, 0.9973], ["Ga", 0.3283, 0.6592, 0.9992], ["Ga", 0.3476, 0.1751, 0.9963], ["Ga", 0.4978, 0.5093, 0.9984], ["Ga", 0.6779, 0.8514, 0.0028], ["Ga", 0.4933, 0.9905, 0.9981], ["Ga", 0.67, 0.3281, 0.9987], ["Ga", 0.8294, 0.6623, 0.0004], ["Ga", 0.815, 0.1414, 0.0016], ["N", 0.1652, 0.6637, 0.0137], ["N", 0.3332, 0.0009, 0.012], ["N", 0.1727, 0.1648, 0.0104], ["N", 0.3219, 0.4913, 0.0117], ["N", 0.4957, 0.8262, 0.0124], ["N", 0.5091, 0.3439, 0.0113], ["N", 0.6686, 0.6743, 0.012], ["N", 0.8507, 0.002, 0.016], ["N", 0.6572, 0.1565, 0.0126], ["N", 0.8307, 0.4977, 0.0137], ["N", 0.9972, 0.8282, 0.0132], ["N", 0.9874, 0.3208, 0.0121], ["Ga", 0.169, 0.6685, 0.0527], ["Ga", 0.3347, 0.0022, 0.0508], ["Ga", 0.1681, 0.1661, 0.05], ["Ga", 0.3319, 0.4985, 0.0506], ["Ga", 0.499, 0.8328, 0.0513], ["Ga", 0.5006, 0.3346, 0.0502], ["Ga", 0.6663, 0.6671, 0.0511], ["Ga", 0.8361, 0.0001, 0.0532], ["Ga", 0.6647, 0.1654, 0.0513], ["Ga", 0.8303, 0.4996, 0.0526], ["Ga", 0.9991, 0.8334, 0.0517], ["Ga", 0.9993, 0.329, 0.052], ["N", 0.0, 0.5, 0.0641], ["N", 0.1667, 0.8333, 0.0641], ["N", 0.0, 0.0, 0.0641], ["N", 0.1667, 0.3333, 0.0641], ["N", 0.3333, 0.6667, 0.0641], ["N", 0.3333, 0.1667, 0.0641], ["N", 0.5, 0.5, 0.0641], ["N", 0.6667, 0.8333, 0.0641], ["N", 0.5, 0.0, 0.0641], ["N", 0.6667, 0.3333, 0.0641], ["N", 0.8333, 0.6667, 0.0641], ["N", 0.8333, 0.1667, 0.0641], ["Ga", 0.0, 0.5, 0.1028], ["Ga", 0.1667, 0.8333, 0.1028], ["Ga", 0.0, 0.0, 0.1028], ["Ga", 0.1667, 0.3333, 0.1028], ["Ga", 0.3333, 0.6667, 0.1028], ["Ga", 0.3333, 0.1667, 0.1028], ["Ga", 0.5, 0.5, 0.1028], ["Ga", 0.6667, 0.8333, 0.1028], ["Ga", 0.5, 0.0, 0.1028], ["Ga", 0.6667, 0.3333, 0.1028], ["Ga", 0.8333, 0.6667, 0.1028], ["Ga", 0.8333, 0.1667, 0.1028], ["N", 0.1667, 0.6667, 0.1154], ["N", 0.3333, 1.0, 0.1154], ["N", 0.1667, 0.1667, 0.1154], ["N", 0.3333, 0.5, 0.1154], ["N", 0.5, 0.8333, 0.1154], ["N", 0.5, 0.3333, 0.1154], ["N", 0.6667, 0.6667, 0.1154], ["N", 0.8333, 1.0, 0.1154], ["N", 0.6667, 0.1667, 0.1154], ["N", 0.8333, 0.5, 0.1154], ["N", 0.0, 0.8333, 0.1154], ["N", 1.0, 0.3333, 0.1154], ["Ga", 0.1667, 0.6667, 0.1542], ["Ga", 0.3333, 1.0, 0.1542], ["Ga", 0.1667, 0.1667, 0.1542], ["Ga", 0.3333, 0.5, 0.1542], ["Ga", 0.5, 0.8333, 0.1542], ["Ga", 0.5, 0.3333, 0.1542], ["Ga", 0.6667, 0.6667, 0.1542], ["Ga", 0.8333, 1.0, 0.1542], ["Ga", 0.6667, 0.1667, 0.1542], ["Ga", 0.8333, 0.5, 0.1542], ["Ga", 0.0, 0.8333, 0.1542], ["Ga", 1.0, 0.3333, 0.1542], ["N", 0.0, 0.5, 0.1668], ["N", 0.1667, 0.8333, 0.1668], ["N", 0.0, 0.0, 0.1668], ["N", 0.1667, 0.3333, 0.1668], ["N", 0.3333, 0.6667, 0.1668], ["N", 0.3333, 0.1667, 0.1668], ["N", 0.5, 0.5, 0.1668], ["N", 0.6667, 0.8333, 0.1668], ["N", 0.5, 0.0, 0.1668], ["N", 0.6667, 0.3333, 0.1668], ["N", 0.8333, 0.6667, 0.1668], ["N", 0.8333, 0.1667, 0.1668], ["Ga", 0.0, 0.5, 0.2056], ["Ga", 0.1667, 0.8333, 0.2056], ["Ga", 0.0, 0.0, 0.2056], ["Ga", 0.1667, 0.3333, 0.2056], ["Ga", 0.3333, 0.6667, 0.2056], ["Ga", 0.3333, 0.1667, 0.2056], ["Ga", 0.5, 0.5, 0.2056], ["Ga", 0.6667, 0.8333, 0.2056], ["Ga", 0.5, 0.0, 0.2056], ["Ga", 0.6667, 0.3333, 0.2056], ["Ga", 0.8333, 0.6667, 0.2056], ["Ga", 0.8333, 0.1667, 0.2056], ["N", 0.1667, 0.6667, 0.2182], ["N", 0.3333, 1.0, 0.2182], ["N", 0.1667, 0.1667, 0.2182], ["N", 0.3333, 0.5, 0.2182], ["N", 0.5, 0.8333, 0.2182], ["N", 0.5, 0.3333, 0.2182], ["N", 0.6667, 0.6667, 0.2182], ["N", 0.8333, 1.0, 0.2182], ["N", 0.6667, 0.1667, 0.2182], ["N", 0.8333, 0.5, 0.2182], ["N", 0.0, 0.8333, 0.2182], ["N", 1.0, 0.3333, 0.2182], ["H", 0.3333, 1.0, 0.2384], ["H", 0.1667, 0.1667, 0.2384], ["H", 0.3333, 0.5, 0.2384], ["H", 0.5, 0.8333, 0.2384], ["H", 0.6667, 0.6667, 0.2384], ["H", 0.6667, 0.1667, 0.2384], ["H", 0.8333, 0.5, 0.2384], ["H", 0.0, 0.8333, 0.2384], ["H", 1.0, 0.3333, 0.2384], ["O", 0.6215, 0.8849, 0.7956], ["O", 0.1062, 0.2971, 0.9622], ["O", 0.5569, 0.5169, 0.5941], ["O", 0.2362, 0.9414, 0.6146], ["Sr", 0.9542, 0.3734, 0.8093], ["O", 0.6297, 0.4939, 0.8037], ["Sr", 0.3093, 0.51, 0.7051], ["Al", 0.4083, 0.0823, 0.6097], ["O", 0.0906, 0.5314, 0.7721], ["O", 0.041, 0.1773, 0.901], ["O", 0.634, 0.5767, 0.8729], ["O", 0.8233, 0.3292, 0.5785], ["O", 0.2342, 0.0128, 0.8963], ["O", 0.3867, 0.3243, 0.7164], ["Sr", 0.556, 0.2606, 0.8103], ["O", 0.7222, 0.1631, 0.8181], ["Sr", 0.6544, 0.5446, 0.6997], ["Sr", 0.1832, 0.3677, 0.7718], ["O", 0.361, 0.4298, 0.66], ["O", 0.9799, 0.8299, 0.6365], ["O", 0.7327, 0.9446, 0.8472], ["O", 0.8872, 0.524, 0.7386], ["O", 0.5488, 0.6964, 0.6952], ["Al", 0.102, 0.6651, 0.8387], ["Sr", 0.5931, 0.4407, 0.9404], ["O", 0.6974, 0.6426, 0.7436], ["O", 0.6712, 0.0094, 0.9117], ["Sr", 0.5867, 0.642, 0.8283], ["Al", 0.7547, 0.3535, 0.7321], ["Sr", 0.8489, 0.1468, 0.8746], ["Sr", 0.5778, 0.1476, 0.9305], ["O", 0.5115, 0.1894, 0.6355], ["O", 0.1309, 0.5819, 0.7099], ["Sr", 0.7755, 0.7479, 0.6067], ["O", 0.9466, 0.5624, 0.6486], ["O", 0.4016, 0.3659, 0.9091], ["Sr", 0.9439, 0.1677, 0.6172], ["O", 0.2852, 0.8054, 0.9165], ["O", 0.6543, 0.8688, 0.591], ["Al", 0.9243, 0.1659, 0.7369], ["Sr", 0.837, 0.5659, 0.8748], ["O", 0.8435, 0.6527, 0.9638], ["O", 0.9376, 0.8537, 0.7857], ["O", 0.3527, 0.5106, 0.8063], ["O", 0.2971, 0.6656, 0.9628], ["O", 0.8667, 0.173, 0.6598], ["O", 0.3494, 0.4482, 0.8598], ["O", 0.7206, 0.3292, 0.9643], ["Al", 0.3545, 0.9605, 0.8217], ["O", 0.1381, 0.7866, 0.7453], ["O", 0.7218, 0.9904, 0.9741], ["O", 0.248, 0.1796, 0.7599], ["O", 0.3702, 0.1901, 0.59], ["Sr", 0.332, 0.7071, 0.7872], ["O", 0.1452, 0.8144, 0.9652], ["Al", 0.2914, 0.8137, 0.9507], ["Sr", 0.9307, 0.8271, 0.7358], ["Sr", 0.1813, 0.8242, 0.6971], ["Sr", 0.8533, 0.6092, 0.7848], ["O", 0.4987, 0.5606, 0.9638], ["O", 0.1308, 0.3433, 0.5915], ["Sr", 0.6729, 0.0953, 0.7704], ["Sr", 0.9065, 0.0205, 0.8065], ["Sr", 0.2291, 0.1819, 0.8645], ["O", 0.3831, 0.5892, 0.7506], ["O", 0.0971, 0.2685, 0.8288], ["Sr", 0.4995, 0.4585, 0.7634], ["Sr", 0.924, 0.4946, 0.9405], ["Sr", 0.358, 0.2076, 0.6725], ["O", 0.9176, 0.7509, 0.6895], ["O", 0.8475, 0.9939, 0.7254], ["O", 0.3973, 0.2052, 0.9614], ["O", 0.4679, 0.925, 0.8398], ["O", 0.1984, 0.8025, 0.8163], ["O", 0.8173, 0.2346, 0.728], ["O", 0.4273, 0.0078, 0.7882], ["O", 0.0979, 0.2661, 0.7239], ["O", 0.1581, 0.0506, 0.7068], ["Al", 0.2138, 0.1993, 0.7265], ["O", 0.7678, 0.379, 0.9084], ["Al", 0.1014, 0.9816, 0.62], ["Sr", 0.5224, 0.664, 0.6514], ["O", 0.9295, 0.182, 0.772], ["Al", 0.631, 0.9781, 0.8249], ["Al", 0.8931, 0.6845, 0.6577], ["O", 0.4514, 0.9508, 0.9622], ["Sr", 0.2139, 0.1449, 0.93], ["O", 0.9952, 0.9607, 0.9613], ["Al", 0.0709, 0.6006, 0.7416], ["Sr", 0.6046, 0.072, 0.6687], ["Sr", 0.5658, 0.8007, 0.9428], ["Al", 0.4688, 0.51, 0.8864], ["Sr", 0.9575, 0.0209, 0.6804], ["O", 0.4613, 0.6437, 0.9051], ["O", 0.4095, 0.0165, 0.6952], ["Sr", 0.9019, 0.1051, 0.9391], ["O", 0.7164, 0.6076, 0.6475], ["O", 0.9958, 0.9845, 0.5927], ["Sr", 0.1108, 0.6876, 0.6135], ["O", 0.6344, 0.2912, 0.759], ["Sr", 0.9326, 0.3936, 0.6845], ["Sr", 0.6058, 0.7895, 0.7371], ["Sr", 0.1773, 0.9563, 0.7815], ["Al", 0.2421, 0.4432, 0.834], ["Sr", 0.3218, 0.3531, 0.6159], ["O", 0.6867, 0.34, 0.6997], ["Sr", 0.283, 0.4747, 0.934], ["Sr", 0.4268, 0.1261, 0.7349], ["O", 0.1369, 0.127, 0.6389], ["O", 0.5148, 0.8734, 0.6384], ["Sr", 0.708, 0.4187, 0.6201], ["O", 0.1046, 0.7274, 0.8708], ["O", 0.1687, 0.5509, 0.8367], ["O", 0.9003, 0.6378, 0.5871], ["O", 0.0005, 0.7539, 0.9188], ["O", 0.3285, 0.099, 0.8301], ["Al", 0.5019, 0.8622, 0.6048], ["Sr", 0.4713, 0.8365, 0.8822], ["Al", 0.989, 0.804, 0.9509], ["O", 0.9238, 0.5563, 0.8301], ["O", 0.4968, 0.0105, 0.5905], ["O", 0.3451, 0.7118, 0.5932], ["Al", 0.158, 0.8333, 0.8987]]}, "structure_after_r2scan": {"lattice_angstrom": [[9.567, 5.524, 0.0], [-9.567, 5.524, 0.0], [0.0, 0.0, 50.538]], "sites_fractional": [["Ga", 0.9705, 0.4939, 0.558], ["Ga", 0.1631, 0.8331, 0.5524], ["Ga", 0.0005, 0.0052, 0.5566], ["Ga", 0.1613, 0.3381, 0.557], ["Ga", 0.33, 0.664, 0.5566], ["Ga", 0.3378, 0.1725, 0.5546], ["Ga", 0.5145, 0.5041, 0.5581], ["Ga", 0.6652, 0.8418, 0.5558], ["Ga", 0.4947, 0.9965, 0.5534], ["Ga", 0.6714, 0.3285, 0.5526], ["Ga", 0.8481, 0.6638, 0.5525], ["Ga", 0.8304, 0.1886, 0.5539], ["N", 0.158, 0.6615, 0.5445], ["N", 0.3291, 0.999, 0.5422], ["N", 0.1675, 0.1708, 0.5436], ["N", 0.3398, 0.5011, 0.5447], ["N", 0.4955, 0.8305, 0.5419], ["N", 0.5063, 0.3369, 0.5421], ["N", 0.6796, 0.6778, 0.5443], ["N", 0.8347, 0.0135, 0.5447], ["N", 0.6561, 0.158, 0.54], ["N", 0.8232, 0.4951, 0.5383], ["N", 0.0029, 0.8415, 0.5416], ["N", 0.0016, 0.3445, 0.5419], ["Ga", 0.165, 0.6641, 0.5046], ["Ga", 0.3332, 0.0005, 0.5034], ["Ga", 0.1666, 0.1677, 0.5047], ["Ga", 0.3346, 0.4998, 0.5054], ["Ga", 0.4993, 0.8325, 0.5038], ["Ga", 0.5015, 0.3349, 0.5039], ["Ga", 0.6677, 0.6676, 0.5049], ["Ga", 0.8336, 0.0021, 0.5049], ["Ga", 0.6656, 0.1657, 0.5024], ["Ga", 0.8331, 0.4992, 0.5016], ["Ga", 0.0002, 0.835, 0.5032], ["Ga", 0.0012, 0.3354, 0.504], ["N", 0.0, 0.5, 0.4911], ["N", 0.1667, 0.8333, 0.4911], ["N", 0.0, 0.0, 0.4911], ["N", 0.1667, 0.3333, 0.4911], ["N", 0.3333, 0.6667, 0.4911], ["N", 0.3333, 0.1667, 0.4911], ["N", 0.5, 0.5, 0.4911], ["N", 0.6667, 0.8333, 0.4911], ["N", 0.5, 0.0, 0.4911], ["N", 0.6667, 0.3333, 0.4911], ["N", 0.8333, 0.6667, 0.4911], ["N", 0.8333, 0.1667, 0.4911], ["Ga", 0.0, 0.5, 0.4524], ["Ga", 0.1667, 0.8333, 0.4524], ["Ga", 0.0, 0.0, 0.4524], ["Ga", 0.1667, 0.3333, 0.4524], ["Ga", 0.3333, 0.6667, 0.4524], ["Ga", 0.3333, 0.1667, 0.4524], ["Ga", 0.5, 0.5, 0.4524], ["Ga", 0.6667, 0.8333, 0.4524], ["Ga", 0.5, 0.0, 0.4524], ["Ga", 0.6667, 0.3333, 0.4524], ["Ga", 0.8333, 0.6667, 0.4524], ["Ga", 0.8333, 0.1667, 0.4524], ["N", 0.1667, 0.6667, 0.4397], ["N", 0.3333, 1.0, 0.4397], ["N", 0.1667, 0.1667, 0.4397], ["N", 0.3333, 0.5, 0.4397], ["N", 0.5, 0.8333, 0.4397], ["N", 0.5, 0.3333, 0.4397], ["N", 0.6667, 0.6667, 0.4397], ["N", 0.8333, 1.0, 0.4397], ["N", 0.6667, 0.1667, 0.4397], ["N", 0.8333, 0.5, 0.4397], ["N", 0.0, 0.8333, 0.4397], ["N", 1.0, 0.3333, 0.4397], ["Ga", 0.1667, 0.6667, 0.401], ["Ga", 0.3333, 1.0, 0.401], ["Ga", 0.1667, 0.1667, 0.401], ["Ga", 0.3333, 0.5, 0.401], ["Ga", 0.5, 0.8333, 0.401], ["Ga", 0.5, 0.3333, 0.401], ["Ga", 0.6667, 0.6667, 0.401], ["Ga", 0.8333, 1.0, 0.401], ["Ga", 0.6667, 0.1667, 0.401], ["Ga", 0.8333, 0.5, 0.401], ["Ga", 0.0, 0.8333, 0.401], ["Ga", 1.0, 0.3333, 0.401], ["N", 0.0, 0.5, 0.3883], ["N", 0.1667, 0.8333, 0.3883], ["N", 0.0, 0.0, 0.3883], ["N", 0.1667, 0.3333, 0.3883], ["N", 0.3333, 0.6667, 0.3883], ["N", 0.3333, 0.1667, 0.3883], ["N", 0.5, 0.5, 0.3883], ["N", 0.6667, 0.8333, 0.3883], ["N", 0.5, 0.0, 0.3883], ["N", 0.6667, 0.3333, 0.3883], ["N", 0.8333, 0.6667, 0.3883], ["N", 0.8333, 0.1667, 0.3883], ["Ga", 0.0, 0.5, 0.3496], ["Ga", 0.1667, 0.8333, 0.3496], ["Ga", 0.0, 0.0, 0.3496], ["Ga", 0.1667, 0.3333, 0.3496], ["Ga", 0.3333, 0.6667, 0.3496], ["Ga", 0.3333, 0.1667, 0.3496], ["Ga", 0.5, 0.5, 0.3496], ["Ga", 0.6667, 0.8333, 0.3496], ["Ga", 0.5, 0.0, 0.3496], ["Ga", 0.6667, 0.3333, 0.3496], ["Ga", 0.8333, 0.6667, 0.3496], ["Ga", 0.8333, 0.1667, 0.3496], ["N", 0.1667, 0.6667, 0.3369], ["N", 0.3333, 1.0, 0.3369], ["N", 0.1667, 0.1667, 0.3369], ["N", 0.3333, 0.5, 0.3369], ["N", 0.5, 0.8333, 0.3369], ["N", 0.5, 0.3333, 0.3369], ["N", 0.6667, 0.6667, 0.3369], ["N", 0.8333, 1.0, 0.3369], ["N", 0.6667, 0.1667, 0.3369], ["N", 0.8333, 0.5, 0.3369], ["N", 0.0, 0.8333, 0.3369], ["N", 1.0, 0.3333, 0.3369], ["H", 0.3333, 1.0, 0.3168], ["H", 0.1667, 0.1667, 0.3168], ["H", 0.3333, 0.5, 0.3168], ["H", 0.5, 0.8333, 0.3168], ["H", 0.6667, 0.6667, 0.3168], ["H", 0.6667, 0.1667, 0.3168], ["H", 0.8333, 0.5, 0.3168], ["H", 0.0, 0.8333, 0.3168], ["H", 1.0, 0.3333, 0.3168], ["Ga", 0.9972, 0.4949, 0.0084], ["Ga", 0.1662, 0.8332, 0.0026], ["Ga", 0.0066, 0.9964, 0.9991], ["Ga", 0.1569, 0.3231, 0.9974], ["Ga", 0.3299, 0.6596, 0.9996], ["Ga", 0.3492, 0.1756, 0.9967], ["Ga", 0.499, 0.5092, 0.9984], ["Ga", 0.6797, 0.852, 0.0027], ["Ga", 0.4946, 0.9914, 0.998], ["Ga", 0.6701, 0.3279, 0.9986], ["Ga", 0.8311, 0.6637, 0.0005], ["Ga", 0.8167, 0.1424, 0.0011], ["N", 0.1661, 0.6642, 0.0138], ["N", 0.3344, 0.0012, 0.0123], ["N", 0.1736, 0.1651, 0.0106], ["N", 0.3233, 0.4916, 0.012], ["N", 0.4977, 0.8274, 0.0125], ["N", 0.5105, 0.3447, 0.0117], ["N", 0.6701, 0.6751, 0.0122], ["N", 0.8519, 0.0031, 0.0162], ["N", 0.6587, 0.1566, 0.0127], ["N", 0.8316, 0.4984, 0.0137], ["N", 0.9988, 0.8292, 0.0134], ["N", 0.9886, 0.3217, 0.0121], ["Ga", 0.1689, 0.6685, 0.0525], ["Ga", 0.3349, 0.0022, 0.0508], ["Ga", 0.1682, 0.166, 0.0498], ["Ga", 0.332, 0.4984, 0.0506], ["Ga", 0.4992, 0.8331, 0.0511], ["Ga", 0.501, 0.335, 0.0502], ["Ga", 0.6665, 0.6673, 0.0509], ["Ga", 0.8362, 0.0003, 0.0531], ["Ga", 0.6648, 0.1653, 0.0511], ["Ga", 0.8304, 0.4997, 0.0523], ["Ga", 0.9992, 0.8336, 0.0516], ["Ga", 0.9992, 0.3289, 0.0517], ["N", 0.0, 0.5, 0.0641], ["N", 0.1667, 0.8333, 0.0641], ["N", 0.0, 0.0, 0.0641], ["N", 0.1667, 0.3333, 0.0641], ["N", 0.3333, 0.6667, 0.0641], ["N", 0.3333, 0.1667, 0.0641], ["N", 0.5, 0.5, 0.0641], ["N", 0.6667, 0.8333, 0.0641], ["N", 0.5, 0.0, 0.0641], ["N", 0.6667, 0.3333, 0.0641], ["N", 0.8333, 0.6667, 0.0641], ["N", 0.8333, 0.1667, 0.0641], ["Ga", 0.0, 0.5, 0.1028], ["Ga", 0.1667, 0.8333, 0.1028], ["Ga", 0.0, 0.0, 0.1028], ["Ga", 0.1667, 0.3333, 0.1028], ["Ga", 0.3333, 0.6667, 0.1028], ["Ga", 0.3333, 0.1667, 0.1028], ["Ga", 0.5, 0.5, 0.1028], ["Ga", 0.6667, 0.8333, 0.1028], ["Ga", 0.5, 0.0, 0.1028], ["Ga", 0.6667, 0.3333, 0.1028], ["Ga", 0.8333, 0.6667, 0.1028], ["Ga", 0.8333, 0.1667, 0.1028], ["N", 0.1667, 0.6667, 0.1154], ["N", 0.3333, 1.0, 0.1154], ["N", 0.1667, 0.1667, 0.1154], ["N", 0.3333, 0.5, 0.1154], ["N", 0.5, 0.8333, 0.1154], ["N", 0.5, 0.3333, 0.1154], ["N", 0.6667, 0.6667, 0.1154], ["N", 0.8333, 1.0, 0.1154], ["N", 0.6667, 0.1667, 0.1154], ["N", 0.8333, 0.5, 0.1154], ["N", 0.0, 0.8333, 0.1154], ["N", 1.0, 0.3333, 0.1154], ["Ga", 0.1667, 0.6667, 0.1542], ["Ga", 0.3333, 1.0, 0.1542], ["Ga", 0.1667, 0.1667, 0.1542], ["Ga", 0.3333, 0.5, 0.1542], ["Ga", 0.5, 0.8333, 0.1542], ["Ga", 0.5, 0.3333, 0.1542], ["Ga", 0.6667, 0.6667, 0.1542], ["Ga", 0.8333, 1.0, 0.1542], ["Ga", 0.6667, 0.1667, 0.1542], ["Ga", 0.8333, 0.5, 0.1542], ["Ga", 0.0, 0.8333, 0.1542], ["Ga", 1.0, 0.3333, 0.1542], ["N", 0.0, 0.5, 0.1668], ["N", 0.1667, 0.8333, 0.1668], ["N", 0.0, 0.0, 0.1668], ["N", 0.1667, 0.3333, 0.1668], ["N", 0.3333, 0.6667, 0.1668], ["N", 0.3333, 0.1667, 0.1668], ["N", 0.5, 0.5, 0.1668], ["N", 0.6667, 0.8333, 0.1668], ["N", 0.5, 0.0, 0.1668], ["N", 0.6667, 0.3333, 0.1668], ["N", 0.8333, 0.6667, 0.1668], ["N", 0.8333, 0.1667, 0.1668], ["Ga", 0.0, 0.5, 0.2056], ["Ga", 0.1667, 0.8333, 0.2056], ["Ga", 0.0, 0.0, 0.2056], ["Ga", 0.1667, 0.3333, 0.2056], ["Ga", 0.3333, 0.6667, 0.2056], ["Ga", 0.3333, 0.1667, 0.2056], ["Ga", 0.5, 0.5, 0.2056], ["Ga", 0.6667, 0.8333, 0.2056], ["Ga", 0.5, 0.0, 0.2056], ["Ga", 0.6667, 0.3333, 0.2056], ["Ga", 0.8333, 0.6667, 0.2056], ["Ga", 0.8333, 0.1667, 0.2056], ["N", 0.1667, 0.6667, 0.2182], ["N", 0.3333, 1.0, 0.2182], ["N", 0.1667, 0.1667, 0.2182], ["N", 0.3333, 0.5, 0.2182], ["N", 0.5, 0.8333, 0.2182], ["N", 0.5, 0.3333, 0.2182], ["N", 0.6667, 0.6667, 0.2182], ["N", 0.8333, 1.0, 0.2182], ["N", 0.6667, 0.1667, 0.2182], ["N", 0.8333, 0.5, 0.2182], ["N", 0.0, 0.8333, 0.2182], ["N", 1.0, 0.3333, 0.2182], ["H", 0.3333, 1.0, 0.2384], ["H", 0.1667, 0.1667, 0.2384], ["H", 0.3333, 0.5, 0.2384], ["H", 0.5, 0.8333, 0.2384], ["H", 0.6667, 0.6667, 0.2384], ["H", 0.6667, 0.1667, 0.2384], ["H", 0.8333, 0.5, 0.2384], ["H", 0.0, 0.8333, 0.2384], ["H", 1.0, 0.3333, 0.2384], ["O", 0.6191, 0.8724, 0.7972], ["O", 0.1074, 0.2976, 0.9625], ["O", 0.5622, 0.506, 0.5928], ["O", 0.2263, 0.9274, 0.6073], ["Sr", 0.9502, 0.3613, 0.811], ["O", 0.6355, 0.4968, 0.8067], ["Sr", 0.2974, 0.4995, 0.7062], ["Al", 0.4027, 0.069, 0.6082], ["O", 0.0857, 0.521, 0.7739], ["O", 0.047, 0.1699, 0.9015], ["O", 0.632, 0.568, 0.8743], ["O", 0.8094, 0.3245, 0.5796], ["O", 0.2473, 0.0128, 0.8992], ["O", 0.3763, 0.316, 0.7136], ["Sr", 0.5635, 0.2602, 0.8138], ["O", 0.7222, 0.1476, 0.8214], ["Sr", 0.6319, 0.5303, 0.6996], ["Sr", 0.1796, 0.3592, 0.7722], ["O", 0.3535, 0.4198, 0.6586], ["O", 0.9826, 0.8043, 0.6345], ["O", 0.714, 0.919, 0.8498], ["O", 0.8886, 0.5342, 0.7424], ["O", 0.5338, 0.6937, 0.6951], ["Al", 0.1056, 0.6628, 0.8399], ["Sr", 0.5972, 0.4453, 0.9392], ["O", 0.6792, 0.6297, 0.7427], ["O", 0.678, 0.0144, 0.9123], ["Sr", 0.575, 0.6316, 0.8309], ["Al", 0.7607, 0.3612, 0.7376], ["Sr", 0.8674, 0.1383, 0.871], ["Sr", 0.5767, 0.1493, 0.929], ["O", 0.4966, 0.1666, 0.6357], ["O", 0.1164, 0.5658, 0.7111], ["Sr", 0.7716, 0.7287, 0.6057], ["O", 0.9264, 0.5372, 0.6495], ["O", 0.3983, 0.3618, 0.91], ["Sr", 0.9514, 0.1586, 0.6203], ["O", 0.2893, 0.797, 0.9171], ["O", 0.6435, 0.8472, 0.5921], ["Al", 0.9179, 0.157, 0.7396], ["Sr", 0.8419, 0.5723, 0.8761], ["O", 0.8468, 0.6556, 0.9641], ["O", 0.9461, 0.8492, 0.7851], ["O", 0.3434, 0.4853, 0.8076], ["O", 0.2982, 0.6654, 0.9637], ["O", 0.8519, 0.1529, 0.6616], ["O", 0.3478, 0.4508, 0.8619], ["O", 0.7231, 0.3289, 0.9646], ["Al", 0.3507, 0.9562, 0.8238], ["O", 0.1438, 0.7793, 0.7462], ["O", 0.725, 0.9898, 0.9741], ["O", 0.2614, 0.1847, 0.7595], ["O", 0.3847, 0.1912, 0.5892], ["Sr", 0.3238, 0.694, 0.7906], ["O", 0.1485, 0.816, 0.9655], ["Al", 0.2938, 0.8129, 0.951], ["Sr", 0.9148, 0.7999, 0.7373], ["Sr", 0.1756, 0.8187, 0.6994], ["Sr", 0.8641, 0.6075, 0.7897], ["O", 0.5003, 0.5611, 0.9642], ["O", 0.1269, 0.3312, 0.592], ["Sr", 0.6647, 0.0863, 0.7729], ["Sr", 0.893, 0.997, 0.8063], ["Sr", 0.2386, 0.1817, 0.867], ["O", 0.372, 0.5766, 0.7519], ["O", 0.0829, 0.262, 0.8349], ["Sr", 0.4979, 0.4535, 0.7673], ["Sr", 0.9253, 0.4975, 0.9409], ["Sr", 0.3327, 0.1859, 0.6712], ["O", 0.9091, 0.7429, 0.6888], ["O", 0.8333, 0.9837, 0.7282], ["O", 0.4023, 0.2072, 0.9623], ["O", 0.4572, 0.9057, 0.8406], ["O", 0.1906, 0.802, 0.8173], ["O", 0.8212, 0.2401, 0.7322], ["O", 0.4302, 0.0058, 0.7915], ["O", 0.0889, 0.2515, 0.7253], ["O", 0.1463, 0.0384, 0.7076], ["Al", 0.2098, 0.1901, 0.7268], ["O", 0.7627, 0.3895, 0.91], ["Al", 0.0927, 0.9613, 0.6182], ["Sr", 0.514, 0.6554, 0.6516], ["O", 0.9273, 0.1711, 0.7746], ["Al", 0.6224, 0.962, 0.8266], ["Al", 0.8841, 0.6691, 0.6578], ["O", 0.4534, 0.9518, 0.9624], ["Sr", 0.2155, 0.144, 0.9316], ["O", 0.9975, 0.9614, 0.9618], ["Al", 0.0705, 0.5938, 0.7436], ["Sr", 0.584, 0.0426, 0.667], ["Sr", 0.5661, 0.8019, 0.9435], ["Al", 0.4689, 0.507, 0.8878], ["Sr", 0.9362, 0.0016, 0.6847], ["O", 0.4699, 0.6428, 0.9069], ["O", 0.4003, 0.0144, 0.6935], ["Sr", 0.9007, 0.1059, 0.9381], ["O", 0.7093, 0.5987, 0.6466], ["O", 0.9832, 0.9692, 0.5925], ["Sr", 0.1148, 0.6745, 0.6172], ["O", 0.6415, 0.2937, 0.7643], ["Sr", 0.9131, 0.3757, 0.6875], ["Sr", 0.59, 0.7778, 0.7383], ["Sr", 0.1897, 0.9559, 0.779], ["Al", 0.2361, 0.4341, 0.836], ["Sr", 0.3244, 0.3455, 0.615], ["O", 0.6763, 0.3372, 0.7065], ["Sr", 0.2807, 0.4762, 0.9336], ["Sr", 0.4547, 0.1561, 0.7308], ["O", 0.1349, 0.1072, 0.6374], ["O", 0.4805, 0.8478, 0.6377], ["Sr", 0.6964, 0.3948, 0.6217], ["O", 0.1105, 0.727, 0.8718], ["O", 0.1796, 0.5563, 0.8359], ["O", 0.9338, 0.6319, 0.5829], ["O", 0.0065, 0.7545, 0.9193], ["O", 0.3413, 0.1012, 0.8343], ["Al", 0.4905, 0.8455, 0.6042], ["Sr", 0.4903, 0.8381, 0.8827], ["Al", 0.993, 0.8059, 0.951], ["O", 0.9266, 0.5469, 0.8328], ["O", 0.497, 0.0001, 0.5903], ["O", 0.3355, 0.6981, 0.5921], ["Al", 0.1672, 0.8323, 0.8996]]}, "definitions": "The barrier for holes is the channel's valence edge less the insulator's, and that for electrons is the insulator's conduction edge less the channel's. By our own rule, the glass's valence edge passes over one filled level for every 20 anions, which in oxides usually puts it 0.2 to 0.7 eV under the highest, and with nitrogen can put it further. Its conduction edge passes over up to as many empty levels that are spread over fewer than ten atoms.", "run_times": ["r²SCAN and HSE06 on the channel's crystal (4 atoms): 11 s on 16 vCPUs (Intel Xeon).", "melt, quench and vibrations of the glass with PET-MAD, 6 runs (114 atoms): 2,126 to 2,203 s each on 4 vCPUs (AMD EPYC).", "r²SCAN relaxation of the glass in the DFT code, 6 runs (114 atoms): 162 to 556 s each on 16 vCPUs (AMD EPYC, Intel Xeon).", "levels of the glass in the DFT code, once with HSE06 and twice with dielectric-dependent PBE0, 6 runs (114 atoms): 250 to 429 s each on 16 vCPUs (AMD EPYC).", "melt and quench of the insulator on the channel with PET-MAD, 10 runs (291 atoms): 1,224 to 3,970 s each on 16 vCPUs (AMD EPYC).", "r²SCAN relaxation of the stack in the DFT code, 10 runs (381 atoms): 335 to 844 s each on 16 vCPUs (AMD EPYC, Intel Xeon)."]}